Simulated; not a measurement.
{"material": "amorphous As₁₀Se₆₀Te₃₀", "nominal_atomic_percent": {"As": 10.0, "Se": 60.0, "Te": 30.0}, "how_its_cells_were_made": "A learned potential (a NEP) cooled 6 melts of about 100 atoms (starting temperature 1200 K) at 0.7 K/ps, under 0.3 GPa, and another, PET-MAD, annealed them. VASP, in r²SCAN+rVV10 without spin, then relaxed each glass's atoms and volume at 0 K. The melts were cooled under a load, which was chosen to bring six trial glasses near their measured densities. So fast a quench leaves more disorder than a real glass has, and the composition may really crystallise or unmix.", "cell": "Number 1 of 6. One cell's values scatter about the glass's.", "atoms_in_the_cell": {"As": 10, "Se": 60, "Te": 30}, "structure": {"method": "A learned potential's quench, last relaxed in r²SCAN+rVV10 by our DFT code.", "cubic_cell_side_angstrom": 14.691, "positions_angstrom": {"As": [[8.52, 5.33, 10.94], [7.48, 4.29, 13.97], [2.17, 5.77, 14.21], [0.29, 13.3, 12.66], [9.72, 1.8, 12.54], [7.58, 11.51, 12.08], [4.95, 4.89, 1.66], [13.22, 9.92, 11.85], [1.43, 9.9, 9.84], [13.32, 10.99, 3.45]], "Se": [[11.17, 6.76, 4.49], [3.36, 7.29, 12.66], [6.24, 1.64, 7.72], [13.78, 7.25, 10.47], [3.59, 13.93, 6.37], [9.14, 0.57, 5.38], [4.22, 10.83, 1.56], [9.64, 4.96, 13.06], [3.64, 8.37, 6.5], [3.46, 14.48, 2.37], [9.28, 2.18, 10.21], [12.88, 2.73, 11.51], [12.18, 8.34, 5.93], [5.51, 9.47, 9.87], [0.86, 4.44, 12.7], [13.75, 0.25, 13.78], [12.79, 3.13, 3.03], [5.98, 9.65, 12.2], [6.76, 7.74, 0.53], [10.78, 12.26, 5.19], [14.06, 5.08, 2.86], [3.88, 4.04, 14.29], [8.91, 6.52, 6.98], [6.63, 12.75, 13.87], [8.76, 7.75, 10.64], [14.04, 11.2, 9.98], [14.2, 7.57, 14.49], [2.5, 11.07, 8.04], [5.92, 3.91, 8.4], [9.62, 12.91, 2.18], [2.74, 11.01, 11.52], [3.09, 5.03, 3.24], [8.11, 7.86, 2.5], [1.77, 3.17, 2.76], [9.76, 14.01, 12.56], [5.74, 1.97, 3.69], [5.4, 7.16, 9.57], [14.57, 11.75, 5.34], [14.11, 11.3, 13.76], [6.54, 12.81, 10.27], [7.48, 1.91, 13.38], [5.01, 4.78, 6.4], [8.88, 3.82, 3.14], [1.63, 2.87, 6.73], [10.91, 10.56, 11.74], [13.52, 13.27, 2.56], [10.56, 0.96, 1.15], [5.92, 11.3, 6.85], [7.41, 2.26, 2.07], [13.85, 5.51, 8.58], [12.39, 6.79, 2.5], [9.28, 10.37, 4.82], [2.43, 13.02, 13.98], [7.48, 13.68, 6.15], [4.65, 7.28, 1.44], [2.14, 1.54, 11.9], [12.92, 1.32, 7.73], [6.37, 5.3, 12.08], [0.35, 9.73, 2.24], [2.39, 11.2, 4.86]], "Te": [[3.5, 0.7, 9.92], [11.29, 3.81, 9.86], [14.38, 1.35, 9.77], [11.76, 11.67, 7.44], [2.16, 12.15, 2.04], [7.72, 2.67, 5.81], [3.07, 0.81, 14.43], [2.36, 1.38, 4.61], [11.39, 13.75, 10.66], [13.89, 3.36, 6.41], [9.54, 12.63, 8.86], [5.12, 14.05, 12.05], [11.27, 9.58, 0.87], [9.96, 4.1, 6.96], [2.82, 6.03, 6.99], [10.34, 8.44, 13.15], [8.08, 9.93, 6.97], [1.92, 8.7, 4.33], [7.4, 5.84, 3.83], [8.83, 10.92, 0.86], [1.61, 9.35, 13.15], [13.44, 6.0, 12.71], [5.8, 13.75, 4.06], [11.9, 3.0, 0.61], [5.23, 10.86, 4.22], [11.88, 13.44, 0.56], [1.87, 13.57, 8.22], [2.97, 6.44, 10.05], [10.42, 7.65, 8.67], [14.4, 7.33, 6.78]]}}, "density": {"method": "The volume that VASP's r²SCAN+rVV10 gave after the learned potential's quench.", "known_error": "It was about 4% under the measured density in 32 chalcogenide glasses and films.", "g_per_cm3": 4.88}, "thermal_conductivity": {"method": "Calculated by the harmonic theory of Allen and Feldman, in r²SCAN+rVV10 without spin, by our plane-wave PAW DFT code. That relaxed the cell's atoms again at its volume, to 0.003 eV/Å, and found its force constants by perturbation theory, at 300 eV and Γ. They were interpolated to 4×4×4 wavevectors, with the long-ranged forces of the Born charges. A mode's diffusivity sums its couplings to the others by the heat flux, and we gave that sum's delta function a Gaussian's standard deviation of 0.32 meV, which is four spacings of the lower half of the modes. The modes have Bose–Einstein statistics, and the structure is frozen at every temperature. Anharmonicity, the long free paths of sound waves, any electrons' heat and a film's interfaces are left out.", "known_error": "It usually reads low, and it failed its check on changes. For about 35 chalcogenide glasses and films at room temperature, it gave a median of about 0.75 of the measured value, and 0.6 to 1.15 for eight in ten. Most bulk selenides read about 0.7, as did Ge₂Sb₂Te₅, the best-measured film, while one laboratory's films and two Te-rich glasses mostly read high. It followed the changes among bulk Ge–Ga–Se glasses, but among like tellurides it did worse than assuming none. Other temperatures are unchecked, and many such glasses soften or crystallise below 600 K.", "at_300_k_w_per_m_k": 0.14, "along_x_y_and_z_at_300_k_w_per_m_k": [0.127, 0.147, 0.145], "by_temperature_w_per_m_k": {"100 K": 0.13, "150 K": 0.136, "200 K": 0.138, "250 K": 0.139, "300 K": 0.14, "400 K": 0.14, "500 K": 0.141, "600 K": 0.141}}, "dielectric_response": {"method": "Perturbation theory in r²SCAN+rVV10 by our DFT code, on one shifted k-point, with the ions' part from the harmonic modes at Γ. One soft mode can dominate that part in a cell.", "known_error": "These weren't checked against measurements, and defect levels in a quenched cell's gap can inflate them. In 99 chalcogenide cells the electronic constant was a median 6% above that of a method in VASP, and the static one 9%. In this cell, the program warned that the k-points may be too few for this response.", "electronic_dielectric_constant": 13.8, "static_dielectric_constant": 30.4, "mean_born_charges_e": {"As": 2.05, "Se": -0.86, "Te": 1.04}}, "run_times": ["r²SCAN+rVV10 relaxation, perturbation theory with a field and Allen–Feldman sums in our DFT code (100 atoms): 1,379 s on 16 vCPUs (AMD EPYC)."]}